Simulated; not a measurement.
{"formula": "RaYCuFeO5", "space_group": "P4mm", "property": "relaxed structure and formation energy", "method": {"name": "r²SCAN+U (U = 2.5 eV on Fe)", "program": "dft", "known_error": "On oxides and halides with a U in our tests, it missed measured formation enthalpies by 0.03 eV per atom and volumes by 1% on average."}, "notes": ["One compound that might be among its lowest competing phases, Ra₁₄Y₇Cu₂₀O₄₂ (structure by analogy, space group P1, with 83 atoms in its primitive cell), went uncalculated, so the energy above the hull may be too low.", "DFT took every step of the relaxation. No distortion of lower symmetry was looked for, except any that an order of spins or orbitals brings, so the crystal may be unstable against one.", "The values with spin–orbit coupling rest on a further run, with no atom moved and the spins started along c. All the others leave it out.", "The hull is built from a list of measured and predicted phases of these elements, in the same method. Most of those were relaxed by a learned potential and then loosely by DFT, which in a few left the potential's cell as it was.", "The energies of the metals with a U, and of O₂, F₂ and Cl₂, each have a shift that is fitted to measured formation enthalpies.", "A label such as O1 counts that element's sites, in the structure's order.", "Our list of phases has no other structure of this formula, so none was compared.", "Nearly all the compounds of Ra from which the hull is built are copies of like elements' compounds, so a missing competing phase is likelier than usual.", "r²SCAN binds monovalent Cu in oxides too weakly against divalent Cu and the metal, by about 0.1 eV for each Cu atom in our test against measurement. So it makes Cu₂O unstable against CuO and Cu, though the real one is stable.", "Radium has no stable isotope, so this crystal is radioactive.", "Its gap is called direct or indirect in the zone of the magnetic cell, which is twice as large as the crystal's primitive cell and folds its bands.", "r²SCAN+U can choose the wrong magnetic order, or give one to a crystal that really has none."], "caution": "Some of these results are doubtful; see the notes after them.", "structure": {"cell": {"a": 3.876, "c": 7.975}, "sites": [["Ra", "1a", 0, 0, 0], ["Y", "1a", 0, 0, 0.4703], ["Cu", "1b", 0.5, 0.5, 0.2687], ["Fe", "1b", 0.5, 0.5, 0.7068], ["O", "1b", 0.5, 0.5, 0.9385], ["O", "2c", 0.5, 0, 0.287], ["O", "2c", 0.5, 0, 0.6406]], "relaxed_in": "r²SCAN+U (U = 2.5 eV on Fe)", "before_relaxation": {"source": "a guess, made by putting other elements into another crystal's structure, with its cell estimated from like compounds, by learned potentials and a fit to DFT's volumes", "space_group": "P4mm", "cell": {"a": 3.915, "c": 7.712}, "sites": [["Ra", "1a", 0, 0, 0], ["Y", "1a", 0, 0, 0.4653], ["Cu", "1b", 0.5, 0.5, 0.258], ["Fe", "1b", 0.5, 0.5, 0.7078], ["O", "1b", 0.5, 0.5, 0.9416], ["O", "2c", 0.5, 0, 0.2785], ["O", "2c", 0.5, 0, 0.6404]]}}, "values": {"formation_energy_eV_per_atom": -2.441, "energy_above_hull_meV_per_atom": 0, "band_gap_eV": 0.41, "gap_is_direct": false, "least_direct_gap_eV": 1.25, "density_g_per_cm3": 7.13, "volume_Å3_per_atom": 13.31, "magnetic_order": "antiferromagnetic", "kind_of_order_is_decided_in_this_method": true, "net_moment_μB_per_formula_unit": 0.0, "formation_energy_with_spin_orbit_eV_per_atom": -2.441, "band_gap_with_spin_orbit_eV": 0.38, "dimensions_of_bonding": 3, "is_polar": true, "nearest_neighbours_Å": {"Fe–O": 1.85, "Cu–O": 1.94, "Y–O": 2.37, "Ra–O": 2.78}, "neighbours": {"Ra": "12 O (4 at 2.78, 4 at 3.00 and 4 at 3.46 Å) [distorted RaO₁₂ cuboctahedron]", "Y": "8 O (4 at 2.37 and 4 at 2.43 Å) [YO₈ cube]", "Cu": "5 O (4 at 1.94 and 1 at 2.63 Å) [CuO₄ square]", "Fe": "5 O (1 at 1.85 and 4 at 2.01 Å) [FeO₅ square pyramid]", "O1": "1 Fe at 1.85 Å, 1 Cu at 2.63 Å and 4 Ra at 2.78 Å", "O2": "2 Cu at 1.94 Å (171° apart), 2 Y at 2.43 Å and 2 Ra at 3.00 Å", "O3": "2 Fe at 2.01 Å (150° apart), 2 Y at 2.37 Å and 2 Ra at 3.46 Å"}, "shortest_distances_of_other_pairs_Å": {"Y–Cu": 3.18, "Y–Fe": 3.33, "Ra–Cu": 3.48, "Cu–Fe": 3.49, "Ra–Fe": 3.6, "Ra–Y": 3.75, "Ra–Ra": 3.88, "Y–Y": 3.88, "Cu–Cu": 3.88, "Fe–Fe": 3.88}, "lowest_mixture_of_other_formulas": [{"formula": "RaYFeO4", "space_group": "Pnma", "share_of_atoms": 0.778, "formation_energy_eV_per_atom": -2.894, "structure_is_by_analogy": true}, {"formula": "CuO", "space_group": "C2/c", "share_of_atoms": 0.222, "formation_energy_eV_per_atom": -0.845, "structure_is_from": "the Materials Project"}], "energy_above_that_mixture_meV_per_atom": -2}, "notes_on_the_results": {"notes": ["Through its 12 O, Ra shares faces with 4 Ra, 2 Y, 4 Cu and 4 Fe, and corners with 4 Ra and 8 Y. Through its 8 O, Y shares faces with 2 Ra, edges with 4 Y, 4 Cu and 4 Fe, and corners with 8 Ra. Through its 5 O, Cu shares faces with 4 Ra, edges with 4 Y, and corners with 4 Cu (Cu–O–Cu 171°) and 1 Fe. Through its 5 O, Fe shares faces with 4 Ra, edges with 4 Y, and corners with 1 Cu and 4 Fe (Fe–O–Fe 150°).", "The formation energy is relative to bcc Ra, hcp Y (ferromagnetic in r²SCAN, unlike the real metal; the moments lower that metal by about 40 meV per Y atom), fcc Cu, Fe's fitted energy and O₂'s fitted energy.", "The relaxed crystal is itself among the listed phases, one built by analogy with a form of BaYCuFeO₅.", "Occupations of the d shells' natural orbitals, out of 1 for each spin, with U = 2.5 eV on Fe: Fe, majority 1.00 × 3, 0.99, 0.98 and minority 0.26, 0.25, 0.17 × 2, 0.08.", "The crystal has moments on Cu, which has no U, and in our tests on such compounds the gap in r²SCAN+U was typically a third of HSE06's."]}, "run_times": {"relaxation_and_ground_state": ["r²SCAN+U single point, 17 runs: from 20 s (9 atoms, 216 k-points, light settings) to 2.3 min (9 atoms, 726 k-points, spin-polarised) on 4 vCPUs (Intel Xeon), summing to 17 min.", "r²SCAN+U single point, 2 runs (18 atoms, 128 k-points, spin-polarised, light settings): 20 to 36 s each on 16 vCPUs (Intel Xeon).", "r²SCAN+U search for the lowest filling of the orbitals (9 atoms, 18 k-points, spin-polarised, light settings): 11 s on 4 vCPUs (Intel Xeon).", "r²SCAN+U relaxation, with its SCF unconverged (9 atoms, 300 k-points, spin-polarised): 1.9 min on 16 vCPUs (Intel Xeon).", "r²SCAN+U relaxation, 2 runs (spin-polarised): 2.1 min (18 atoms, 72 k-points, 8 steps) and 7.5 min (9 atoms, 300 k-points, 12 steps) on 16 vCPUs (Intel Xeon).", "r²SCAN+U single point with band energies, 2 runs (18 atoms, 147 k-points, spin-polarised): 27 s (bands at 13 k-points) and 51 s (bands at 62 k-points) on 16 vCPUs (Intel Xeon).", "r²SCAN+U single point with band energies (18 atoms, 75 k-points, bands at 11 k-points, spin-polarised): 85 s on 4 vCPUs (Intel Xeon).", "r²SCAN+U+SOC single point with band energies (18 atoms, 75 k-points, bands at 11 k-points): 92 s on 16 vCPUs (Intel Xeon).", "Together these used 5.3 vCPU-hours."]}}